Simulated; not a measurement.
{"formula": "BaGdAuS3", "space_group": "Cmcm", "property": "band gap", "method": {"name": "HSE06, without phonons or spin–orbit coupling, but for the values that name the coupling", "program": "dft", "known_error": "In our tests on 150 semiconductors to which it gave 1 to 4 eV, HSE06 missed the measured gap by 0.3 eV on average, and was up to about 1 eV too narrow in ionic ones."}, "notes": ["Whether the gap is direct is judged in the zone of the magnetic cell, which is twice as large as the crystal's primitive cell and folds its bands.", "That is with the moments along c, and is only an estimate, since a magnet's band edges may be other states in the two methods.", "The remaining notes are on the crystal's structure and ground state.", "r²SCAN can choose the wrong magnetic order, or give one to a crystal that really has none."], "structure": {"cell": {"a": 4.125, "b": 13.744, "c": 10.401}, "sites": [["Ba", "4c", 0, 0.2537, 0.25], ["Gd", "4a", 0, 0, 0], ["Au", "4c", 0, 0.5381, 0.25], ["S", "4c", 0, 0.9239, 0.25], ["S", "8f", 0, 0.3642, 0.5511]], "relaxed_in": "r²SCAN", "starting_structure": "a calculated one from the Alexandria database"}, "values": {"band_gap_eV": 2.46, "gap_type": "indirect", "least_direct_gap_eV": 2.65, "band_gap_with_spin_orbit_eV": 2.44}, "ground_state": {"method": "r²SCAN", "program": "dft", "energy_above_hull_meV_per_atom": 59, "band_gap_eV": 1.97, "band_gap_with_spin_orbit_eV": 1.95, "magnetic_order": "antiferromagnetic"}, "notes_on_the_results": {"notes": ["The gap with spin–orbit coupling is HSE06's, less the 0.02 eV that the coupling takes from the gap in r²SCAN on this structure."]}, "run_times": {"this_property": ["HSE06 single point with band energies (24 atoms, 12 k-points, bands at 6 k-points, spin-polarised): 78 s on 16 vCPUs (Intel Xeon).", "PBEsol+U single point (24 atoms, 6 k-points, spin-polarised): 17 s on 4 vCPUs (Intel Xeon).", "HSE06 single point (24 atoms, 12 k-points, spin-polarised): 2.1 min on 16 vCPUs (Intel Xeon).", "Together these used 55 vCPU-minutes."]}}